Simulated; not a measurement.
{"step": "Rh(cyclo[CH2CH2CHCHCH2CHCHCH])(EtCp)* → Rh(EtCp)* + cyclo[CH2CH2CHCHCH2CHCHCH]*", "abbreviations": {"EtCp": "ethylcyclopentadienyl, C7H9"}, "face": "Rh(211)", "about": "Part of a network of reactions for the thermal atomic layer deposition of Rh on itself. The slab was cut from the crystal at rev-vdW-DF2's lattice (a = 3.811 Å), and is 8.4 Å thick, with its lowest 50% of atoms held. It has (111) terraces three atoms wide, between (100) steps. In rev-vdW-DF2's tests of this slab with Cl, CO and an adatom, a finer k-mesh than the energies' moved an energy of adsorption by up to 0.02 eV (1.3%), a wider cell (where the site was the same) by 0.006 eV (0.4%), and more held layers by 0.03 eV (1.7%), where the percentages are of those energies' mean size. The clean slab has no moment in rev-vdW-DF2, but r²SCAN+rVV10 has a magnetic state that is 2 meV an atom lower, which isn't used.", "method": "Plane-wave PAW DFT in our DFT code. rev-vdW-DF2 made the structures and vibrations, from starts that learned potentials proposed, and r²SCAN+rVV10, optB88-vdW and RPBE are single points on those structures. optB88-vdW is close kin to rev-vdW-DF2, so their agreement shows little, and RPBE has no dispersion, so it binds large fragments too weakly. A star marks what is adsorbed. Each fragment is alone in its cell on a clean face, where a film that grows is crowded and rough. Energies are electronic, with no zero-point energy unless they say so. The slab is Rh120, with its lowest 60 atoms held, in a cell of 1.78 nm² by 27.5 Å, with a dipole correction. Its k-mesh is 2×2 shifted for structures and 2×2 shifted for energies, which are extrapolated from a Gaussian smearing of 0.2 eV. Each energy had a search for lower electronic states. rev-vdW-DF2's also tested for a magnet, and the other methods have spin only where it found one. Wavenumbers are with the slab held still, so by the reduced mass the stretch of a bond to one of its atoms is too low, by up to about half where that atom is much the lighter. Reactants and products are each at their lowest found, and apart, from runs that aren't among those timed here. Atoms count as bonded within 1.22 times the sum of their covalent radii plus 0.1 Å, and hollows of different stacking aren't told apart.", "search": "The learned potential PET-MAD began 32 scans, and refined the lowest, which it also tried at 24 other places. Another learned potential climbed from 32 copies of the lowest tops. A second search began from a low pose of Rh(cyclo[CH2CH2CHCHCH2CHCHCH])(EtCp)* that DFT had relaxed. DFT tried 4 of the lowest paths, and a lower one may exist. Moves between sites and conformers are taken to be faster than the step. One calculator jumped between all these structures, which is the likely cause of any warning on its trajectory's energy.", "known_errors": ["Against 15 barriers of small molecules on Ru, Rh, Ir and NiAl, derived from measurements (three are those of functionals that match molecular beams, one of them RPBE), the mean absolute error was 0.41 eV (46% of the mean size) in rev-vdW-DF2, 0.50 (55%) in r²SCAN+rVV10, 0.35 (39%) in optB88-vdW and 0.16 (18%) in RPBE. On average rev-vdW-DF2 put the 7 from the gas 0.56 eV (77%) too low, the 5 splittings on the surface 0.29 eV (31%) too low and the 3 recombinations 0.28 eV (22%) too high. In rev-vdW-DF2, 29 differences between them of over 0.2 eV (0.87 on average) were 58% off, and 86% had the right sign. So rev-vdW-DF2 missed our pass mark (0.2 eV and 25%, with differences under 50% off and 85% right in sign). RPBE met it. Trends between faces are barely tested. No measured case had a halogen, a precursor or a large ligand, or was on Mo or a silicide.", "In all 26 whole reactions that were checked against tabulated enthalpies (of metal halides, carbonyls and RuO₄), all four methods put the way from the gaseous precursor to the film too far uphill, by a mean 1.6 to 1.9 eV a molecule (47% to 57% of the mean size). Their spread doesn't show this error, and how it's shared among the steps is unknown.", "A random 162 steps were searched again on PET-MAD alone, about three times as hard and from another seed. In rev-vdW-DF2 its top was over 0.1 eV lower (about 14% of a typical barrier) in 24, and that much higher in 11. Only 10 of the lower ones were converged saddles that lead to the products, and those were at most 0.5 eV lower.", "As a test of the program alone, VASP made r²SCAN+rVV10 single points on the same structures for 1099 steps of smaller fragments without spin. Its barriers differed from our DFT code's by a mean 0.004 eV (0.6% of their mean size), and by at most 0.03."], "outcome": "The top is a saddle that was converged on DFT's forces, with a negative curvature along its mode. DFT relaxations from its two sides gave the structures before and after it. Those could stop at 0.05 eV/Å, so either may be a shelf and no true minimum.", "top_above_the_reactants_eV": {"rev-vdW-DF2": 0.83, "r²SCAN+rVV10": 0.85, "optB88-vdW": 0.76, "RPBE": 0.68, "range": "0.17 eV, 22% of their mean size (0.09 eV without RPBE)"}, "reaction_energy_eV": {"rev-vdW-DF2": -0.98, "r²SCAN+rVV10": -1.05, "optB88-vdW": -1.0, "RPBE": -1.53, "range": "0.55 eV, 48% of their mean size (0.07 eV without RPBE)", "signs": "agree"}, "rates": {"about": "By transition-state theory, at kT/h over the highest in free energy of the top and the two sides, with no tunnelling, diffusion or count of equivalent paths. Where two fragments meet, a constant is per site, and is to be multiplied by both coverages. The adsorbate's atoms vibrate harmonically on a rigid slab, with imaginary modes and those under 50 cm⁻¹ raised to that, which understates the entropy of what is loosely bound.", "°C": [200, 300, 400], "forward": {"rev-vdW-DF2_zero_point_change_to_the_top_eV": -0.02, "rev-vdW-DF2_prefactor_over_the_top_at_300_°C_per_s": "1.4e+13", "log10_rate_constant_per_s": {"rev-vdW-DF2": [4.5, 6.0, 7.1], "r²SCAN+rVV10": [4.3, 5.9, 7.0], "optB88-vdW": [5.2, 6.7, 7.7], "RPBE": [6.0, 7.3, 8.2], "range": [1.7, 1.4, 1.2], "range_without_RPBE": [0.9, 0.8, 0.7]}}, "backward": {"rev-vdW-DF2_zero_point_change_to_the_top_eV": -0.09, "rev-vdW-DF2_prefactor_over_the_top_at_300_°C_per_s": "4.1e+12", "log10_rate_constant_per_s": {"rev-vdW-DF2": [-5.8, -2.5, -0.3], "r²SCAN+rVV10": [-6.8, -3.4, -0.9], "optB88-vdW": [-5.2, -2.1, 0.1], "RPBE": [-10.1, -6.1, -3.2], "range": [4.9, 4.0, 3.3], "range_without_RPBE": [1.6, 1.3, 1.0]}}}, "in_rev-vdW-DF2": {"apart": {"Rh(cyclo[CH2CH2CHCHCH2CHCHCH])(EtCp)*": "Rh to 5 Rh; C to 1 Rh (×7)", "Rh(EtCp)*": "Rh to 5 Rh; C to 1 Rh (×4)", "cyclo[CH2CH2CHCHCH2CHCHCH]*": "C to 2 Rh; C to 1 Rh (×4)"}, "along_the_path": {"before": {"eV_against_the_top_on_the_structures_mesh": -0.37, "parting_Rh1–C25_Å": 2.41, "bonded": "Rh to 5 Rh; C to 1 Rh (×7)"}, "top": {"eV_against_the_top_on_the_structures_mesh": 0.0, "parting_Rh1–C25_Å": 3.12, "bonded": "Rh to 5 Rh; C to 1 Rh (×7)"}, "after": {"eV_against_the_top_on_the_structures_mesh": -0.81, "parting_Rh1–C25_Å": 4.31, "bonded": "Rh to 5 Rh; C to 1 Rh (×8); C to 2 Rh; H to 1 Rh"}}, "at_the_top": {"bonds_to_the_slab_Å": {"Rh1–Rh(s)": [2.56, 2.56, 2.63, 2.63, 2.66], "C9–Rh(s)": [2.28], "C10–Rh(s)": [2.06], "C12–Rh(s)": [2.2], "C16–Rh(s)": [2.15], "C18–Rh(s)": [2.33], "C20–Rh(s)": [2.18], "C35–Rh(s)": [2.12]}, "own_bonds_Å": {"C2–C6": 1.54, "C6–C9": 1.51, "C9–C10": 1.49, "C10–C12": 1.48, "Rh1–C14": 2.07, "C12–C14": 1.48, "C9–C16": 1.49, "C14–C16": 1.49, "C18–C20": 1.42, "C20–C22": 1.53, "C22–C25": 1.51, "C25–C27": 1.34, "C27–C29": 1.5, "C29–C32": 1.53, "C18–C35": 1.46, "C32–C35": 1.53}, "bader_charge_e": -0.31, "bader_charges_e": {"Rh1": 0.12, "C2": 0.03, "C6": 0.03, "C9": -0.07, "C10": -0.1, "C12": -0.1, "C14": -0.1, "C16": -0.09, "C18": -0.1, "C20": -0.08, "C22": 0.05, "C25": -0.06, "C27": -0.05, "C29": 0.04, "C32": 0.06, "C35": -0.09}, "work_function_eV": {"clean": 5.14, "with_it": 4.21}, "d_band_centre_of_the_bonded_atoms_when_clean_eV": -1.75, "largest_move_of_a_slab_atom_Å": 0.26, "wavenumbers_cm-1": "43i 56 69 83 98 100 105 131 133 139 157 183 190 193 213 226 236 277 295 320 323 335 366 409 421 455 524 534 537 566 627 628 671 676 711 735 754 758 765 768 785 824 829 855 861 872 879 900 930 935 939 946 975 995 996 1012 1014 1019 1035 1093 1117 1146 1149 1181 1198 1203 1207 1220 1250 1254 1271 1276 1290 1302 1319 1321 1328 1343 1351 1355 1379 1389 1412 1427 1437 1441 1446 1633 2566 2839 2880 2899 2910 2915 2919 2932 2934 2936 2940 2942 2946 2957 2968 2983 3003 3012 3012 3017", "structure_Å": "Rh1 0.00 0.00 0.71; C2 -0.04 5.45 3.22; H3 -0.94 5.11 3.74; H4 0.18 6.48 3.55; H5 0.80 4.81 3.52; C6 -0.25 5.43 1.70; H7 -1.06 6.11 1.40; H8 0.70 5.87 1.26; C9 -0.52 4.04 1.15; C10 -1.79 3.40 1.59; H11 -2.42 3.95 2.31; C12 -1.51 1.98 1.86; H13 -2.07 1.47 2.66; C14 -0.04 1.77 1.77; H15 0.47 1.29 2.63; C16 0.57 3.04 1.29; H17 1.46 3.36 1.85; C18 -2.70 -3.03 1.95; H19 -3.77 -2.88 1.75; C20 -2.00 -1.86 2.36; H21 -2.64 -1.02 2.63; C22 -0.69 -1.92 3.14; H23 -0.40 -0.88 3.38; H24 -0.87 -2.40 4.11; C25 0.48 -2.57 2.43; H26 1.17 -1.87 1.93; C27 0.78 -3.87 2.32; H28 1.69 -4.11 1.75; C29 0.07 -5.06 2.90; H30 0.21 -5.90 2.19; H31 0.59 -5.37 3.83; C32 -1.43 -4.94 3.18; H33 -1.79 -5.95 3.44; H34 -1.61 -4.32 4.07; C35 -2.30 -4.43 2.03; H36 -3.18 -5.07 1.90; Rh(s) 0.32 -1.31 -1.46; Rh(s) -0.23 1.38 -1.43; Rh(s) 2.19 0.48 -0.67; Rh(s) -1.91 -1.73 0.18; Rh(s) -2.40 0.99 0.11; Rh(s) -0.78 4.05 -1.11; Rh(s) -3.08 3.54 0.00; Rh(s) 1.62 3.10 -0.59; Rh(s) -1.43 -4.40 0.09"}}, "notes": ["Whatever has over nine atoms other than H is in a wider cell than the rest. Each energy is taken against its own cell's clean slab."], "doubts": ["Some of these results are doubtful; see the notes after them."], "notes_on_the_results": {"doubts": ["Rh(cyclo[CH2CH2CHCHCH2CHCHCH])(EtCp)* has a ring that lies on the slab, and holds its Rh by only one carbon, so it's well on the way to splitting.", "Rh(EtCp)* has a ring that lies on the slab, and holds its Rh by only one carbon, so it's well on the way to splitting."]}, "run_times": ["a search for a fragment's poses with the learned potential PET-MAD (156 atoms): 3,362 s on 16 vCPUs (Intel Xeon).", "a search for a step's saddles with the learned potential PET-MAD, 2 runs (156 atoms): 3,701 to 5,421 s each on 16 vCPUs (AMD EPYC, Intel Xeon).", "rev-vdW-DF2 search for a saddle and its ends in our DFT code, with the learned potential PET-MAD choosing the steps, 3 runs (156 atoms): 3,260 to 10,607 s each on 16 vCPUs (Intel Xeon).", "rev-vdW-DF2 relaxation of a slab in our DFT code (120 atoms): 124 s on 16 vCPUs (AMD EPYC).", "rev-vdW-DF2 single point on a slab in our DFT code, with a search for lower electronic states, 3 runs (120 to 156 atoms): 92 to 717 s each on 16 vCPUs (AMD EPYC).", "r²SCAN+rVV10 single point on a slab in our DFT code, with a search for lower electronic states, 2 runs (120 to 156 atoms): 231 to 487 s each on 16 vCPUs (AMD EPYC).", "optB88-vdW single point on a slab in our DFT code, with a search for lower electronic states, 2 runs (120 to 156 atoms): 124 to 150 s each on 16 vCPUs (AMD EPYC).", "RPBE single point on a slab in our DFT code, with a search for lower electronic states, 2 runs (120 to 156 atoms): 76 to 90 s each on 16 vCPUs (AMD EPYC).", "searches for saddles and their ends with a learned potential, and not DFT (156 atoms): 41 s on one shared H100.", "rev-vdW-DF2 force constants of an adsorbate by finite differences in our DFT code, 6 runs (156 atoms): 1,993 to 5,483 s each on 16 vCPUs (AMD EPYC, Intel Xeon)."]}